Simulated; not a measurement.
{"formula": "Ce2(SeO3)3", "space_group": "Pnma", "property": "orbital make-up of the electronic states", "method": {"name": "r²SCAN+U (U = 1 eV on Ce), with Löwdin's projections of the states", "program": "dft", "known_error": "We haven't tested it with a U on an f shell, and without a U another choice of orbitals often changes a share by 10 to 60% of itself, and typically moves a centre by 0.1 eV, or by 0.3 for an early metal's d and 0.7 for a metal's p."}, "notes": ["The DFT code projects the states on free atoms' orbitals, made orthogonal by Löwdin's method, and our own script averages over energy, so counts and shares are approximate.", "A shell's centre is the mean energy of the middle 80% of its filled states, over all its element's atoms, and its marks are the means around their 10% and 90% points. Its count includes its share of the bonds, so a formally empty shell has one too.", "What a shell has below the lowest energy that is counted, as in the 2s bands of N, O and F, is left out, so its count can be short.", "Energies are from the valence-band top, and states are counted down to −12 eV. A shell may have gaps between its marks, so its centre is a mean and needn't be a level. Weight in a distant band can pull a mark far out, and the centre too.", "The U lowers the filled states of the shell that it acts on and raises the empty ones, so these figures depend on its size.", "The shares of the highest filled and the lowest empty state are means over any states that are degenerate with them. Those within 0.3 eV can differ, since a flatter band nearby can outweigh that state.", "The rest of the states lies in shells that aren't named, such as most elements' outer s, or in no orbital, as between the atoms. Most metals' empty p shells aren't projected on, so their neighbours' counts and shares take in part of that weight.", "The d shell of Ce is wide enough to take in part of the neighbours' states, so its weight in the filled states can be too high.", "These states are calculated without spin–orbit coupling, which would split Ce 4f and Se 4p.", "The remaining notes are on the crystal's structure and ground state.", "In our tests on UO₂, CeO₂ and CeF₃, the gap in r²SCAN+U was about 1 to 3 eV too narrow (against the measured gaps in Chen and Kaltsoyannis, J. Phys. Chem. C 126, 11426, 2022; Lukens et al., Chemical Science, 2023; and Itoh et al., Journal of Luminescence, 2009).", "r²SCAN+U can choose the wrong magnetic order, or give one to a crystal that really has none."], "caution": "The crystal's structure or ground state is in some doubt; see the notes after the results.", "values": {"filled_shells": {"Ce 5d": {"electrons_per_atom": 1.0, "centre_eV": -5.01, "lower_mark_eV": -7.6, "upper_mark_eV": -3.0}, "Ce 4f": {"electrons_per_atom": 1.2, "centre_eV": -0.23, "lower_mark_eV": -2.9, "upper_mark_eV": 0.0}, "Se 4p": {"electrons_per_atom": 2.0, "centre_eV": -6.6, "lower_mark_eV": -7.7, "upper_mark_eV": -3.0}, "O 2p": {"electrons_per_atom": 4.7, "centre_eV": -4.32, "lower_mark_eV": -7.3, "upper_mark_eV": -2.6}}, "shares_within_0.3_eV_of_the_valence_band_top_percent": {"Ce 4f": 98, "O 2p": 1}, "shares_within_0.3_eV_of_the_conduction_band_bottom_percent": {"Ce 4f": 96, "Se 4p": 1, "O 2p": 1, "Ce 5d": 1, "the rest": 1}, "shares_of_the_highest_filled_state_percent": {"Ce 4f": 97, "O 2p": 2}, "shares_of_the_lowest_empty_state_percent": {"Ce 4f": 84, "Se 4p": 7, "Ce 5d": 3, "O 2p": 3, "the rest": 3}, "other_spins_edge_below_the_valence_band_top_eV": 1.79, "other_spins_edge_above_the_conduction_band_bottom_eV": 0.35, "top_and_bottom_have_opposite_spins": false}, "structure": {"cell": {"a": 8.437, "b": 14.233, "c": 7.038}, "sites": [["Ce", "8d", 0.2013, 0.0637, 0.1827], ["Se", "4c", 0.4598, 0.25, 0.4061], ["Se", "8d", 0.0477, 0.1248, 0.6804], ["O", "4c", 0.1601, 0.25, 0.0709], ["O", "8d", 0.0547, 0.6549, 0.7588], ["O", "8d", 0.0755, 0.0408, 0.8536], ["O", "8d", 0.1147, 0.5731, 0.4124], ["O", "8d", 0.2023, 0.0981, 0.5343]], "relaxed_in": "r²SCAN+U (U = 1 eV on Ce)", "starting_structure": "a calculated one from the Materials Project"}, "ground_state": {"method": "r²SCAN+U", "program": "dft", "energy_above_hull_meV_per_atom": 0, "magnetic_order": "ferromagnetic", "kind_of_order_is_decided_in_this_method": false}, "notes_on_the_results": {"notes": ["The remaining notes are on the crystal's structure and ground state.", "The magnetic order is undecided, since the lowest states are too close to rank with confidence.", "The electrons with a U may settle in several states, and this is the lowest that a search found in this cell."]}, "run_times": {"this_property": ["r²SCAN+U single point with density of states (56 atoms, 36 k-points, 224-point k-mesh for the density of states, spin-polarised): 11 min on 16 vCPUs (Intel Xeon)."]}}